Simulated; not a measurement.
{"formula": "MoTe2", "space_group": "C2/m", "property": "electric field gradients and quadrupole couplings", "method": {"name": "r²SCAN+rVV10", "program": "dft", "known_error": "In our tests on 74 crystals, 83 quadrupole couplings of various elements lay typically 10% from the measured ones, and within 25% four times in five, though small ones can be far off."}, "notes": ["The gradients are for atoms at rest. Vzz is the tensor's principal value of largest size. A coupling is the size of eQVzz/h, for the isotope's tabulated quadrupole moment Q (Stone, IAEA, INDC(NDS)-0833, 2021). A site's number counts its element's sites in the structure's order.", "Spin–orbit coupling is left out, which can move the gradients at and beside Te. In our tests it moved some heavy elements' by next to nothing, and Bi's in Bi₂Se₃ by over half."], "caution": "Some of these results are doubtful; see the notes after them.", "values": {"sites": {"Mo": {"Vzz_1e21_V_per_m2": -8.14, "asymmetry": 0.71, "Vzz_axis": "towards a neighbouring Te", "isotope": "95Mo", "quadrupole_coupling_size_MHz": 4.33, "highest_NQR_line_MHz": 1.2}, "Te1": {"Vzz_1e21_V_per_m2": 25.2, "asymmetry": 0.82}, "Te2": {"Vzz_1e21_V_per_m2": -18.6, "asymmetry": 0.68}}}, "structure": {"cell": {"a": 14.666, "b": 3.48, "c": 6.324, "beta": 102.8}, "sites": [["Mo", "4i", 0.2435, 0, 0.3164], ["Te", "4i", 0.1478, 0, 0.8762], ["Te", "4i", 0.3935, 0, 0.6548]], "relaxed_in": "r²SCAN+rVV10", "starting_structure": "a calculated one from the Alexandria database"}, "ground_state": {"method": "r²SCAN+rVV10", "program": "dft", "energy_above_hull_meV_per_atom": 17, "magnetic_order": "none"}, "notes_on_the_results": {"notes": ["By Löwdin's projections, Mo's d orbitals hold 5.39 electrons, and dxy + dx²−y² − (dxz + dyz)/2 − dz² is −0.28, with z along the axis of Vzz. These counts move charge from anions to cations, so they compare only between sites with like neighbours, and to about 0.03 electron. A positive imbalance makes Vzz more positive, but uneven p orbitals, which aren't counted, often outweigh it.", "At Te1 and Te2, a coarser mesh of k-points may change the gradient by up to a quarter, or by 0.04 × 10²¹ V/m² where it is small.", "Where the asymmetry is near 1, Vzz's sign and axis say little.", "The remaining notes are on the crystal's structure and ground state.", "The crystal lies 17 meV per atom above another structure of this formula, a measured one (COD 9009147) in space group P6_3/mmc."]}, "run_times": {"this_property": ["r²SCAN+rVV10 single point with electric field gradients, 2 runs (6 atoms): 17 s (1,296 k-points) and 27 s (2,496 k-points) on 16 vCPUs (AMD EPYC).", "r²SCAN+rVV10 single point (6 atoms, 600 k-points): 13 s on 16 vCPUs (AMD EPYC).", "Together these used 15 vCPU-minutes."]}}